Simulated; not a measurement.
{"formula": "Ba2TiSe4", "space_group": "Pnma", "property": "band gap", "method": {"name": "HSE06, without phonons or spin–orbit coupling, but for the values that name the coupling", "program": "dft", "known_error": "In our tests on 150 semiconductors to which it gave 1 to 4 eV, HSE06 missed the measured gap by 0.3 eV on average, and was up to about 1 eV too narrow in ionic ones."}, "caution": "The crystal's structure or ground state is in some doubt; see the notes after the results.", "structure": {"cell": {"a": 9.431, "b": 7.07, "c": 12.819}, "sites": [["Ba", "4c", 0.0262, 0.25, 0.1695], ["Ba", "4c", 0.3704, 0.25, 0.9184], ["Ti", "4c", 0.2724, 0.25, 0.573], ["Se", "4c", 0.0226, 0.25, 0.9054], ["Se", "4c", 0.1915, 0.25, 0.398], ["Se", "8d", 0.1648, 0.5114, 0.6519]], "relaxed_in": "r²SCAN+rVV10", "starting_structure": "a guess, made by putting other elements into another crystal's structure, and relaxing or resizing it with learned potentials"}, "values": {"band_gap_eV": 2.36, "gap_type": "direct", "valence_top_at": "Γ", "conduction_bottom_at": "Γ", "least_direct_gap_eV": 2.36, "band_gap_with_spin_orbit_eV": 2.34}, "ground_state": {"method": "r²SCAN+rVV10", "program": "dft", "energy_above_hull_meV_per_atom": 10, "band_gap_eV": 1.92, "magnetic_order": "none"}, "notes_on_the_results": {"notes": ["The gap with spin–orbit coupling is HSE06's, less the 0.02 eV that the coupling takes from the gap in r²SCAN on this structure.", "The remaining notes are on the crystal's structure and ground state.", "The crystal lies 10 meV per atom above another structure of this formula, one from Alexandria in space group P2_1/m."]}, "run_times": {"this_property": ["HSE06 single point with band energies (28 atoms, 12 k-points, bands at 6 k-points): 57 s on 32 vCPUs (Intel Xeon).", "r²SCAN single point (28 atoms, 12 k-points): 20 s on 4 vCPUs (Intel Xeon).", "r²SCAN single point (28 atoms, 48 k-points): 26 s on 16 vCPUs (Intel Xeon).", "r²SCAN single point with band energies (28 atoms, 12 k-points, bands at 47 k-points): 54 s on 16 vCPUs (Intel Xeon).", "r²SCAN single point with band energies (28 atoms, 12 k-points, bands at 4 k-points): 30 s on 4 vCPUs (Intel Xeon).", "r²SCAN+SOC single point with band energies (28 atoms, 12 k-points, with a search for the band edges over many further k-points): 81 s on 16 vCPUs (Intel Xeon).", "Together these used 77 vCPU-minutes.", "Of these, the runs added for a study of the band edges with spin–orbit coupling (methods run: r²SCAN, r²SCAN+SOC) used 46 vCPU-minutes.", "A calculation may also rest on runs that weren't added for it."]}}